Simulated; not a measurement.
{"formula": "Ti5Al2C3", "space_group": "R-3m", "property": "surface energy and work function", "of": {"face": "(0 0 0 1)", "terminations": ["Ti, with C at 1.14 Å beneath it as cut", "Al, with Ti at 2.30 Å and C at 3.37 Å beneath it as cut"]}, "method": {"name": "r²SCAN on a slab", "program": "dft", "known_error": "In our r²SCAN tests, work functions were 0.2 eV too low on average and up to 0.7 (37 faces of 16 crystals), and five elements' mean surface energies within 21% of measurement; compounds' are untested."}, "notes": ["The surface stress is rough: in our test on one face of a metal, it went from 0.8 to 1.9 N/m with the mesh and the thickness.", "The cut breaks 36.9 Ti–Al (2.88 Å) bonds per nm², for the two new faces together.", "The slab's two sides differ, so its energy and stress are their means, and any pair of numbers is in the order of the terminations.", "The slab is bare and stoichiometric. A learned potential (PET-OMat) chose its cut and starting positions, from which r²SCAN relaxed it, with its middle held. A reconstruction may have been missed, and no other thickness was tried."], "values": {"mean_surface_energy_J_per_m2": 2.17, "work_function_eV": [4.73, 4.32], "mean_tensile_surface_stress_averaged_over_directions_N_per_m": 1.9, "outer_atoms_move_out_from_slab_middle_A": [{"Ti": -0.02}, {"Al": -0.05}]}, "structure": {"cell": {"a": 3.064, "c": 48.531}, "sites": [["Ti", "3a", 0, 0, 0], ["Ti", "6c", 0, 0, 0.1903], ["Ti", "6c", 0, 0, 0.2845], ["Al", "6c", 0, 0, 0.0961], ["C", "3b", 0, 0, 0.5], ["C", "6c", 0, 0, 0.36]], "relaxed_in": "r²SCAN", "starting_structure": "a calculated one from the Materials Project", "slab": {"atoms": 10, "thickness_A": 16.2, "surface_cell": {"a": 3.06, "b": 3.06, "gamma": 120.0}}}, "ground_state": {"method": "r²SCAN", "program": "dft", "energy_above_hull_meV_per_atom": 0, "magnetic_order": "none"}, "notes_on_the_results": {"notes": ["Another cut of this face gives 2.1 J/m², as the mean of its two sides."]}, "run_times": {"this_property": ["The learned potential PET-OMat, first guess at the structure, which DFT may not use (10 atoms): 7 s on 4 vCPUs (AMD EPYC).", "The learned potential PET-OMat, screening and relaxations of candidate slabs, 3 runs (at most 112 atoms): from 96 s (1 face) to 5.2 min (14 faces) on 16 vCPUs, summing to 8.6 min.", "r²SCAN relaxation in a fixed cell, 6 runs (cell with vacuum): from 9 s (10 atoms, 144 k-points, 4 steps) to 20 min (80 atoms, 18 k-points, 6 steps) on 16 vCPUs, summing to 47 min.", "r²SCAN single point, 2 runs (10 atoms, 324 k-points, cell with vacuum): 12 to 13 s each on 4 vCPUs (AMD EPYC).", "r²SCAN single point, 9 runs: from 11 s (10 atoms, 1,620 k-points) to 8.4 min (80 atoms, 36 k-points, cell with vacuum) on 16 vCPUs, summing to 20 min.", "Together these used 20 vCPU-hours.", "These runs were for 6 cuts of its faces together."]}}